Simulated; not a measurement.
{"formula": "EuDyCuS3", "space_group": "Pnma", "property": "refractive index and optical absorption", "method": {"name": "r²SCAN by independent particles, moved to HSE06's gap, without excitons, local fields, phonons or spin–orbit coupling", "program": "our DFT code", "known_error": "We have no test on magnets or with 4f electrons held in the core, and in our tests on 54 other crystals with direct gaps over 1.2 eV, it missed the refractive index measured below the gap by 3% on average."}, "notes": ["Spin–orbit coupling, which is left out, may lower the onsets.", "The onsets share the error of HSE06's gap. In our tests on three rock-salt chalcogenides of divalent europium, HSE06's gap was 1 to 1.5 eV narrower than the measured one, and we have no test on its other compounds.", "The remaining notes are on the crystal's structure and ground state.", "Dy is calculated as trivalent, with its 4f electrons held in the core, so their moment and levels are left out. Its PAW file is pslibrary's, regenerated with an added f projector that was set by agreement with VASP.", "r²SCAN can make the volume of a compound of divalent Eu 5% too small.", "r²SCAN puts europium's filled 4f states too high, so the real gap may be much wider than r²SCAN's.", "r²SCAN can choose the wrong magnetic order, or give one to a crystal that really has none."], "caution": "Some of these results are doubtful; see the notes after them.", "values": {"refractive_index_at_long_wavelengths": 2.65, "electronic_permittivity": 7.04, "refractive_index_at_589_nm": 2.45, "refractive_index_at_589_nm_by_polarisation": {"along a": 2.59, "along b": 2.24, "along c": 2.51}, "birefringence_at_long_wavelengths": 0.254, "birefringence_at_589_nm": 0.351, "abbe_number": null, "onset_of_direct_absorption_at_1_per_μm_eV": 1.51, "onset_above_band_gap_eV": 0.0, "onset_of_direct_absorption_at_10_per_μm_eV": 1.65, "direct_absorption_at_589_nm_per_μm": 9.9, "efficiency_of_an_ideal_solar_cell_0.5_μm_thick_by_direct_absorption_percent": 31.9}, "structure": {"cell": {"a": 10.229, "b": 3.897, "c": 12.779}, "sites": [["Eu", "4c", 0.2202, 0.25, 0.0005], ["Dy", "4c", 0.4802, 0.25, 0.7596], ["Cu", "4c", 0.2684, 0.25, 0.275], ["S", "4c", 0.0975, 0.25, 0.3933], ["S", "4c", 0.2351, 0.25, 0.6708], ["S", "4c", 0.4511, 0.25, 0.3826]], "relaxed_in": "r²SCAN", "starting_structure": "a calculated one from the Materials Project"}, "ground_state": {"method": "r²SCAN", "program": "our DFT code", "energy_above_hull_meV_per_atom": 0, "magnetic_order_without_the_4f_moments_of_Dy": "antiferromagnetic", "kind_of_order_is_decided_in_this_method": false}, "notes_on_the_results": {"notes": ["Every transition is moved up by 1.34 eV, which makes the least direct gap 1.51 eV, as in HSE06. That is also its band gap.", "The transition across r²SCAN's least direct gap, at Γ, is weak: its Kane energy 2|p|²/m is 0.07 eV, as a mean over polarisations (0.00 along a, 0.15 along b and 0.06 along c). That is summed over the 9 transitions within about 0.03 eV of the lowest. No transition at that point up to 3.0 eV higher has a mean Kane energy of 1 eV.", "Some polarisation reaches 1 per μm at 1.51 eV, and at 1.63 eV all of them do, a spread of 0.13 eV. By axis, it is first reached at 1.63 eV along a, 1.51 eV along b and 1.53 eV along c.", "Up to 9 eV, the mean ε₂, smoothed, has peaks of 4.1 at 1.8 eV, 2.2 at 3.0 eV and 10 at 5.3 eV.", "Light of 589 nm lies above the direct gap, so the index there is the real part of a complex one, which we haven't tested and which can change fast with the wavelength. The mean index rises by 0.0017 from 656 to 486 nm, for an Abbe number of 850.8, which doesn't count, since the crystal absorbs at or near those wavelengths.", "Sunlight (AM1.5G) offers 28.8 mA/cm² above the band gap of 1.51 eV, of which a film 500 nm thick on a mirror, with no reflection at its front, absorbs 28.7. With only the radiative loss of a perfect absorber with that gap, a film's efficiency would be 31.9%. That is as uncertain as the absorption near the edge.", "The shift exceeds the gap that it corrects, so the strength of the absorption near the edge is uncertain. Where that absorption is strong, the index is uncertain too, even at long wavelengths. In a magnet one shift for all transitions is crude, and those within an ion's own shell, which colour many such crystals, are missing. The 4f electrons of Dy are held in the core, so every transition from or to them is missing, and the real crystal can absorb light below these onsets. r²SCAN misplaces the f levels of Eu, so the transitions from or to them are unreliable.", "The remaining notes are on the crystal's structure and ground state.", "The magnetic order is undecided, since the lowest states are too close to rank with confidence."]}, "run_times": {"this_property": ["Our DFT code, HSE06 single point with band energies (24 atoms, 12 k-points, bands at 5 k-points, spin-polarised): 16 min on 16 vCPUs (AMD EPYC).", "Our DFT code, r²SCAN single point with independent-particle optics, 2 runs (24 atoms, 84 k-points, spin-polarised): 3.3 min (1 k-point for the optics, 98 empty bands) and 41 min (165 empty bands) on 16 vCPUs (AMD EPYC).", "Together these used 16 vCPU-hours."]}}